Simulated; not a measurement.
{"formula": "K2Li2TiSe4", "space_group": "I-42m", "property": "electric field gradients and quadrupole couplings", "method": {"name": "r²SCAN+rVV10", "program": "dft", "known_error": "In our tests on 74 crystals, 83 quadrupole couplings of various elements lay typically 10% from the measured ones, and within 25% four times in five, though small ones can be far off."}, "notes": ["The gradients are for atoms at rest. Vzz is the tensor's principal value of largest size. A coupling is the size of eQVzz/h, for the isotope's tabulated quadrupole moment Q (Stone, IAEA, INDC(NDS)-0833, 2021).", "The remaining notes are on the crystal's structure and ground state.", "The gap in r²SCAN+rVV10 is typically 20 to 30% too narrow, by our tests."], "caution": "Some of these results are doubtful; see the notes after them.", "values": {"sites": {"K": {"Vzz_1e21_V_per_m2": 1.59, "asymmetry": 0.96, "isotope": "39K", "quadrupole_coupling_size_MHz": 2.32, "highest_NQR_line_MHz": 1.33}, "Li": {"Vzz_1e21_V_per_m2": -0.062, "asymmetry": 0.63, "isotope": "7Li", "quadrupole_coupling_size_MHz": 0.06, "highest_NQR_line_MHz": 0.032}, "Ti": {"Vzz_1e21_V_per_m2": 0.53, "asymmetry": 0.0, "Vzz_axis": "along c", "isotope": "49Ti", "quadrupole_coupling_size_MHz": 3.18, "highest_NQR_line_MHz": 0.681}, "Se": {"Vzz_1e21_V_per_m2": 2.17, "asymmetry": 0.32}}}, "structure": {"cell": {"a": 6.403, "c": 14.108}, "sites": [["K", "4e", 0, 0, 0.2786], ["Li", "4c", 0, 0.5, 0], ["Ti", "2a", 0, 0, 0], ["Se", "8i", 0.2181, 0.2181, 0.0934]], "relaxed_in": "r²SCAN+rVV10", "starting_structure": "a calculated one, made by putting other elements into a structure from the Materials Project or the Crystallography Open Database and relaxing it with the learned potential PET-OMat"}, "ground_state": {"method": "r²SCAN+rVV10", "program": "dft", "energy_above_hull_meV_per_atom": 70, "magnetic_order": "none"}, "notes_on_the_results": {"notes": ["Where the asymmetry is near 1, Vzz's sign and axis say little.", "The remaining notes are on the crystal's structure and ground state.", "The crystal lies 70 meV per atom above another structure of this formula, one from our own calculations in space group P2/c."]}, "run_times": {"this_property": ["r²SCAN+rVV10 single point with electric field gradients (9 atoms, 147 k-points): 56 s on 4 vCPUs (Intel Xeon)."]}}